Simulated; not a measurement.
{"formula": "Ta4Co5As5", "space_group": "I-4", "property": "band gap under pressure", "method": {"name": "r²SCAN, from cells of slightly less and more volume with the shape and atoms relaxed, at 0 K", "program": "dft", "known_error": "In our tests of r²SCAN on nine mostly stiff crystals without moments, the gap's dE/d ln V was on average 1.0 eV from the measured one and its dE/dP 7 meV per GPa, though a soft crystal's error per GPa can be many times that."}, "notes": ["The slopes leave out spin–orbit coupling, which can change them.", "The remaining notes are on the crystal's structure and ground state.", "The gap in r²SCAN is typically 20 to 30% too narrow, by our tests."], "caution": "Some of these results are doubtful; see the notes after them.", "structure": {"cell": {"a": 8.854, "c": 5.656}, "sites": [["Ta", "8g", 0.0979, 0.2003, 0.2517], ["Co", "2a", 0, 0, 0], ["Co", "8g", 0.1061, 0.7095, 0.4876], ["As", "2c", 0, 0.5, 0.25], ["As", "8g", 0.0946, 0.2124, 0.7512]], "relaxed_in": "r²SCAN", "starting_structure": "a calculated one from the Open Quantum Materials Database"}, "values": {"gap_slope_with_pressure_meV_per_GPa": 5.0, "gap_slope_with_log_volume_eV": -0.88, "least_direct_gap_slope_with_log_volume_eV": -0.99, "hydrostatic_bulk_modulus_GPa": 176}, "ground_state": {"method": "r²SCAN", "program": "dft", "energy_above_hull_meV_per_atom": 0, "band_gap_eV": 1.36, "band_gap_with_spin_orbit_eV": 1.34, "magnetic_order": "none"}, "notes_on_the_results": {"notes": ["With 2% less and more volume (steps of 0.02 in ln V), and the shape and atoms relaxed, the pressure changes by +3.69 and −3.36 GPa, which is a bulk modulus of 176 GPa. Each 1% of volume changes a by 0.34% and c by 0.32%.", "The r²SCAN gap changes by +17 meV when squeezed and by −19 meV when stretched, so dE/d ln V is −0.88 eV and dE/dP is 5.0 meV per GPa.", "The least direct gap changes by +19 meV when squeezed and by −20 meV when stretched, so its dE/d ln V is −0.99 eV and its dE/dP is 5.6 meV per GPa.", "A slope of under 1 eV in the volume is within the method's error, so even its sign is unsure."]}, "run_times": {"this_property": ["r²SCAN relaxation in a fixed cell, 5 runs (14 atoms, 180 k-points): from 16 s (1 step) to 36 s (4 steps) on 16 vCPUs (AMD EPYC), summing to 2.0 min.", "r²SCAN single point with band energies, 3 runs (14 atoms, 45 k-points): from 26 s to 29 s (both of those: bands at 30 k-points) on 4 vCPUs (AMD EPYC), summing to 84 s.", "Together these used 37 vCPU-minutes."]}}